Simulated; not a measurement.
{"material": "amorphous Ge₁₄S₄₇Se₂₃Te₁₆", "nominal_atomic_percent": {"Ge": 14.0, "S": 47.0, "Se": 23.0, "Te": 16.0}, "how_its_cells_were_made": "A learned potential (a NEP) cooled 6 melts of about 100 atoms (starting temperature 1200 K) at 0.7 K/ps, under 0.3 GPa, and another, PET-MAD, annealed them. VASP, in r²SCAN+rVV10 without spin, then relaxed each glass's atoms and volume at 0 K. The melts were cooled under a load, which was chosen to bring six trial glasses near their measured densities. So fast a quench leaves more disorder than a real glass has, and the composition may really crystallise or unmix.", "cell": "Number 6 of 6. One cell's values scatter about the glass's.", "atoms_in_the_cell": {"Ge": 14, "S": 47, "Se": 23, "Te": 16}, "structure": {"method": "A learned potential's quench, last relaxed in r²SCAN+rVV10 by our DFT code.", "cubic_cell_side_angstrom": 14.351, "positions_angstrom": {"Ge": [[6.91, 4.27, 13.16], [11.62, 3.17, 1.64], [4.58, 1.68, 13.19], [4.82, 13.19, 13.74], [6.77, 6.09, 4.66], [5.09, 3.02, 4.69], [8.1, 11.87, 4.3], [0.58, 11.83, 4.72], [10.72, 0.17, 0.16], [13.12, 12.5, 13.31], [7.97, 12.34, 0.73], [9.52, 11.45, 7.64], [3.27, 5.83, 4.07], [6.57, 0.16, 5.55]], "S": [[4.98, 3.56, 10.61], [5.21, 0.94, 3.94], [11.44, 5.0, 11.75], [7.95, 5.6, 0.3], [11.47, 2.19, 13.99], [7.77, 7.53, 13.98], [14.24, 4.14, 10.39], [11.62, 5.36, 1.32], [8.54, 10.97, 13.42], [9.81, 2.65, 2.8], [11.16, 13.31, 12.67], [0.93, 11.86, 6.98], [4.92, 12.0, 9.58], [6.77, 4.08, 3.69], [5.8, 12.4, 1.23], [7.32, 7.67, 3.1], [11.77, 13.51, 1.85], [0.45, 13.96, 4.0], [1.77, 4.39, 9.61], [2.41, 8.72, 0.72], [9.28, 9.6, 8.84], [3.22, 12.2, 10.9], [8.29, 2.87, 12.11], [13.62, 13.45, 0.94], [5.65, 3.07, 0.21], [3.0, 3.6, 4.14], [11.63, 6.06, 8.07], [13.07, 14.16, 5.06], [8.23, 12.02, 11.67], [2.35, 10.79, 3.81], [11.66, 12.98, 9.48], [5.67, 12.57, 6.27], [12.31, 4.24, 7.44], [8.58, 14.01, 4.7], [4.13, 6.06, 2.0], [5.95, 0.13, 12.33], [0.42, 13.17, 11.94], [5.85, 11.69, 4.42], [4.78, 6.6, 5.52], [9.05, 10.44, 5.69], [3.31, 0.34, 0.09], [3.39, 2.72, 11.59], [8.9, 11.13, 2.37], [5.25, 2.93, 6.93], [11.66, 12.14, 7.6], [8.53, 0.15, 0.57], [7.0, 1.82, 7.0]], "Se": [[1.49, 7.18, 4.68], [0.31, 7.35, 8.36], [11.64, 9.78, 0.71], [0.28, 0.99, 12.24], [0.59, 2.18, 1.05], [5.77, 8.68, 8.12], [1.41, 13.97, 7.28], [5.51, 5.47, 11.63], [2.18, 3.85, 0.72], [8.41, 6.46, 6.34], [11.22, 6.93, 12.93], [8.24, 13.26, 8.58], [10.11, 8.33, 11.5], [3.85, 11.27, 12.75], [11.79, 7.38, 6.34], [1.33, 5.43, 13.5], [3.08, 8.43, 10.78], [5.69, 8.18, 14.06], [13.3, 10.13, 13.39], [13.68, 0.71, 7.05], [13.57, 2.64, 2.92], [12.74, 10.91, 4.5], [14.01, 7.76, 10.62]], "Te": [[13.42, 1.91, 10.13], [10.79, 3.45, 4.89], [11.43, 6.03, 3.84], [1.94, 10.94, 1.42], [0.39, 7.13, 0.72], [6.93, 6.46, 8.38], [12.89, 9.03, 2.8], [5.1, 8.23, 2.29], [3.17, 7.8, 8.32], [10.18, 0.51, 9.11], [11.65, 9.07, 9.53], [14.32, 5.32, 5.97], [1.05, 9.97, 10.73], [6.62, 10.58, 10.36], [9.41, 4.45, 10.66], [1.9, 3.79, 7.28]]}}, "density": {"method": "The volume that VASP's r²SCAN+rVV10 gave after the learned potential's quench.", "known_error": "It was about 4% under the measured density in 32 chalcogenide glasses and films.", "g_per_cm3": 3.59}, "thermal_conductivity": {"method": "Calculated by the harmonic theory of Allen and Feldman, in r²SCAN+rVV10 without spin, by our plane-wave PAW DFT code. That relaxed the cell's atoms again at its volume, to 0.003 eV/Å, and found its force constants by perturbation theory, at 300 eV and Γ. They were interpolated to 4×4×4 wavevectors. The long-ranged forces of the Born charges are left out in this cell, where the filled and empty levels at that k-point, which may be a defect's, lie within 0.5 eV, and the levels there are smeared by 0.05 eV. A mode's diffusivity sums its couplings to the others by the heat flux, and we gave that sum's delta function a Gaussian's standard deviation of 0.48 meV, which is four spacings of the lower half of the modes. The modes have Bose–Einstein statistics, and the structure is frozen at every temperature. Anharmonicity, the long free paths of sound waves, any electrons' heat and a film's interfaces are left out.", "known_error": "It usually reads low, and it failed its check on changes. For about 35 chalcogenide glasses and films at room temperature, it gave a median of about 0.75 of the measured value, and 0.6 to 1.15 for eight in ten. Most bulk selenides read about 0.7, as did Ge₂Sb₂Te₅, the best-measured film, while one laboratory's films and two Te-rich glasses mostly read high. It followed the changes among bulk Ge–Ga–Se glasses, but among like tellurides it did worse than assuming none. Other temperatures are unchecked, and many such glasses soften or crystallise below 600 K.", "at_300_k_w_per_m_k": 0.129, "along_x_y_and_z_at_300_k_w_per_m_k": [0.128, 0.132, 0.126], "by_temperature_w_per_m_k": {"100 K": 0.117, "150 K": 0.123, "200 K": 0.126, "250 K": 0.128, "300 K": 0.129, "400 K": 0.129, "500 K": 0.13, "600 K": 0.13}}, "run_times": ["r²SCAN+rVV10 relaxation, perturbation theory and Allen–Feldman sums in our DFT code (100 atoms): 846 s on 16 vCPUs (AMD EPYC)."]}